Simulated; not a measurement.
{"formula": "Sr2Cr2F10·H2O", "space_group": "Cmce", "property": "band gap", "method": {"name": "HSE06, without phonons or spin–orbit coupling", "program": "dft", "known_error": "In our tests on 44 magnetic insulators of 3d metals, HSE06 missed the measured gap, mostly an edge of absorption, by 0.7 eV on average, and was usually too wide."}, "notes": ["Excitations within a partly filled d shell can absorb light far below this gap.", "Coordinates of k are in the reciprocal axes of the conventional cell.", "The remaining notes are on the crystal's structure and ground state.", "r²SCAN+U can choose the wrong magnetic order, or give one to a crystal that really has none."], "caution": "The crystal's structure or ground state is in some doubt; see the notes after the results.", "values": {"band_gap_eV": 5.23, "gap_type": "direct", "valence_top_at": "zone-boundary point k = (0, 1, 0)", "conduction_bottom_at": "zone-boundary point k = (0, 1, 0)", "least_direct_gap_eV": 5.23, "sizes_of_the_largest_moments_within_atomic_spheres_μB": {"Cr": 2.42}}, "structure": {"cell": {"a": 7.776, "b": 19.723, "c": 10.746}, "sites": [["Sr", "8e", 0.25, 0.2188, 0.25], ["Sr", "8f", 0, 0.1183, 0.5469], ["Cr", "8e", 0.25, 0.0343, 0.25], ["Cr", "8f", 0, 0.1841, 0.9338], ["O", "8f", 0, 0.085, 0.9546], ["H", "16g", 0.103, 0.0615, 0.9235], ["F", "8f", 0, 0.0308, 0.2128], ["F", "8f", 0, 0.1797, 0.7554], ["F", "8f", 0, 0.1988, 0.1105], ["F", "8f", 0, 0.2191, 0.3998], ["F", "16g", 0.202, 0.1046, 0.3653], ["F", "16g", 0.2104, 0.0339, 0.6271], ["F", "16g", 0.2423, 0.1885, 0.9225]], "relaxed_in": "r²SCAN+U (U = 1 eV on Cr)", "starting_structure": "a measured one from the Crystallography Open Database"}, "ground_state": {"method": "r²SCAN+U", "program": "dft", "energy_above_hull_meV_per_atom": 0, "band_gap_eV": 3.44, "magnetic_order": "antiferromagnetic", "kind_of_order_is_decided_in_this_method": false}, "notes_on_the_results": {"notes": ["The remaining notes are on the crystal's structure and ground state.", "The magnetic order is undecided, since the lowest states are too close to rank with confidence.", "The gap depends on the order: in r²SCAN+U and on the same k-points, another state, with a net moment of 3.0 μB per formula unit, has a gap that is 0.08 eV narrower."]}, "run_times": {"this_property": ["HSE06 single point with band energies (68 atoms, 6 k-points, bands at 6 k-points, spin-polarised): 3.2 min on 32 vCPUs (AMD EPYC)."]}}